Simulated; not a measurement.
{"material": "amorphous Fe₇₀P₂₁Cr₉", "nominal_atomic_percent": {"Cr": 9.0, "Fe": 70.0, "P": 21.0}, "how_its_cells_were_made": "The learned potential PET-OMat-S 1.0 cooled 4 melts of about 100 atoms (starting temperature 1400 to 1800 K) at 16 to 19 K/ps, with its pressure corrected to DFT's, to 45% of their starting temperature, and then to 300 K in a few ps. VASP, in r²SCAN at one k-point, with collinear spin from a ferromagnetic start, then relaxed each glass's atoms and volume at 0 K. So fast a quench leaves more disorder than a real glass has, and the composition may really crystallise or unmix.", "cell": "Number 3 of 4. One cell's values scatter about the glass's.", "atoms_in_the_cell": {"Cr": 9, "Fe": 68, "P": 20}, "structure": {"method": "A learned potential's quench, relaxed in r²SCAN by VASP.", "cubic_cell_side_angstrom": 10.515, "positions_angstrom": {"Cr": [[3.48, 6.99, 5.96], [8.88, 3.95, 4.31], [0.34, 10.0, 2.98], [8.2, 2.05, 10.35], [5.57, 5.69, 1.47], [0.41, 2.21, 3.63], [2.38, 6.1, 2.0], [6.89, 4.47, 3.25], [6.5, 0.54, 10.17]], "Fe": [[0.58, 8.44, 8.32], [2.6, 3.75, 3.29], [3.66, 5.55, 9.96], [9.9, 3.97, 0.38], [2.2, 0.96, 2.04], [7.57, 8.28, 5.55], [8.56, 3.84, 8.58], [6.23, 10.33, 7.46], [8.69, 0.77, 3.25], [3.47, 7.88, 8.42], [8.62, 9.95, 1.23], [2.38, 10.38, 7.64], [10.43, 0.27, 7.26], [5.26, 3.65, 5.62], [0.13, 7.67, 2.25], [7.92, 6.06, 10.23], [9.86, 2.52, 6.4], [4.62, 5.54, 4.15], [6.66, 1.95, 3.73], [2.48, 1.88, 10.08], [5.88, 9.83, 3.93], [9.08, 5.01, 6.53], [1.85, 0.17, 5.18], [1.72, 7.35, 10.21], [1.56, 4.19, 9.82], [6.03, 2.65, 1.38], [0.69, 4.26, 5.21], [3.63, 3.55, 1.01], [7.55, 6.57, 8.0], [10.18, 6.06, 8.77], [6.07, 2.4, 8.0], [8.23, 1.3, 7.91], [7.99, 0.22, 5.59], [9.53, 6.46, 4.4], [10.4, 2.32, 9.05], [4.08, 1.51, 4.04], [4.34, 0.58, 1.05], [8.71, 5.94, 2.16], [3.88, 1.72, 6.53], [0.86, 6.48, 6.16], [4.24, 7.86, 3.16], [3.74, 3.55, 8.41], [4.82, 5.63, 7.6], [1.71, 8.09, 4.1], [4.26, 0.78, 8.67], [2.48, 8.86, 1.79], [0.27, 4.7, 2.75], [4.19, 9.74, 5.96], [7.31, 8.67, 9.65], [0.6, 9.5, 0.52], [6.04, 4.46, 9.57], [9.32, 10.35, 9.52], [2.93, 4.47, 6.22], [6.94, 5.77, 5.43], [6.83, 7.1, 3.35], [5.74, 7.97, 7.32], [8.46, 9.13, 7.63], [2.2, 5.89, 8.07], [10.22, 8.86, 5.46], [5.64, 8.9, 1.28], [10.3, 1.37, 1.07], [8.66, 8.71, 3.44], [1.75, 2.25, 7.46], [5.58, 7.01, 9.69], [9.5, 7.84, 10.32], [8.75, 2.88, 2.23], [7.55, 2.87, 5.98], [2.89, 9.72, 10.07]], "P": [[4.91, 2.39, 10.04], [7.71, 7.85, 1.33], [1.36, 3.06, 1.4], [10.12, 0.58, 5.04], [6.8, 4.51, 7.31], [4.81, 3.46, 3.09], [1.94, 8.61, 6.39], [0.18, 6.0, 0.64], [2.2, 5.81, 4.33], [5.15, 9.3, 9.25], [0.5, 4.24, 7.61], [2.25, 2.44, 5.11], [3.32, 9.99, 3.51], [5.44, 7.7, 5.06], [0.99, 0.34, 9.3], [5.86, 1.15, 5.66], [7.55, 4.2, 0.87], [6.68, 0.5, 1.99], [9.33, 7.21, 6.76], [3.87, 7.42, 0.75]]}}, "density": {"method": "The volume that VASP's r²SCAN gave after the learned potential's quench.", "known_error": "Against 31 measured amorphous metals it was 3% high on average, and its root-mean-square error in a change was 9%.", "g_per_cm3": 6.98}}